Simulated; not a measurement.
{"step": "Ru(acac)* → Ru* + acac*", "abbreviations": {"acac": "acetylacetonate, C5H7O2"}, "face": "CsCl-type RuSi(110)", "about": "Part of a network of reactions for the thermal atomic layer deposition of RuSi on itself. The slab was cut from the crystal at rev-vdW-DF2's lattice (a = 2.931 Å), and is 6.3 Å thick, with its lowest 50% of atoms held and Ru and Si outermost. In rev-vdW-DF2 it had the lowest surface energy of 8 endings of 5 low-index faces that aren't polar, each in its smallest cell, at chemical potentials midway between those of the film's equilibria with its two neighbouring solids. In rev-vdW-DF2's tests of this slab with Cl, CO and an adatom, a finer k-mesh than the energies' moved an energy of adsorption by up to 0.03 eV (1.5%), a wider cell (where the site was the same) by 0.02 eV (1.1%), and more held layers by 0.04 eV (2.2%), where the percentages are of those energies' mean size. The film is taken to be this form of the crystal, though it may grow in another, or be amorphous.", "method": "Plane-wave PAW DFT in our DFT code. rev-vdW-DF2 made the structures and vibrations, from starts that learned potentials proposed, and r²SCAN+rVV10, optB88-vdW and RPBE are single points on those structures. optB88-vdW is close kin to rev-vdW-DF2, so their agreement shows little, and RPBE has no dispersion, so it binds large fragments too weakly. A star marks what is adsorbed. Each fragment is alone in its cell on a clean face, where a film that grows is crowded and rough. Energies are electronic, with no zero-point energy unless they say so. The slab is Ru32Si32, with its lowest 32 atoms held, in a cell of 0.97 nm² by 25 Å, with a dipole correction. Its k-mesh is 2×2 shifted for structures and 3×3 for energies, which are extrapolated from a Gaussian smearing of 0.2 eV. Each energy had a search for lower electronic states. rev-vdW-DF2's also tested for a magnet, and the other methods have spin only where it found one. Wavenumbers are with the slab held still, so by the reduced mass the stretch of a bond to one of its atoms is too low, by up to about half where that atom is much the lighter. Reactants and products are each at their lowest found, and apart, from runs that aren't among those timed here. Atoms count as bonded within 1.22 times the sum of their covalent radii plus 0.1 Å, and hollows of different stacking aren't told apart.", "search": "The learned potential PET-MAD began 64 scans, and refined the lowest, which it also tried at 24 other places. Another learned potential climbed from 32 copies of the lowest tops. DFT tried 5 of the lowest paths, and a lower one may exist. Moves between sites and conformers are taken to be faster than the step. One calculator jumped between all these structures, which is the likely cause of any warning on its trajectory's energy.", "known_errors": ["Against 15 barriers of small molecules on Ru, Rh, Ir and NiAl, derived from measurements (three are those of functionals that match molecular beams, one of them RPBE), the mean absolute error was 0.41 eV (46% of the mean size) in rev-vdW-DF2, 0.50 (55%) in r²SCAN+rVV10, 0.35 (39%) in optB88-vdW and 0.16 (18%) in RPBE. On average rev-vdW-DF2 put the 7 from the gas 0.56 eV (77%) too low, the 5 splittings on the surface 0.29 eV (31%) too low and the 3 recombinations 0.28 eV (22%) too high. In rev-vdW-DF2, 29 differences between them of over 0.2 eV (0.87 on average) were 58% off, and 86% had the right sign. So rev-vdW-DF2 missed our pass mark (0.2 eV and 25%, with differences under 50% off and 85% right in sign). RPBE met it. Trends between faces are barely tested. No measured case had a halogen, a precursor or a large ligand, or was on Mo or a silicide.", "In all 26 whole reactions that were checked against tabulated enthalpies (of metal halides, carbonyls and RuO₄), all four methods put the way from the gaseous precursor to the film too far uphill, by a mean 1.6 to 1.9 eV a molecule (47% to 57% of the mean size). Their spread doesn't show this error, and how it's shared among the steps is unknown.", "A random 162 steps were searched again on PET-MAD alone, about three times as hard and from another seed. In rev-vdW-DF2 its top was over 0.1 eV lower (about 14% of a typical barrier) in 24, and that much higher in 11. Only 10 of the lower ones were converged saddles that lead to the products, and those were at most 0.5 eV lower.", "As a test of the program alone, VASP made r²SCAN+rVV10 single points on the same structures for 1099 steps of smaller fragments without spin. Its barriers differed from our DFT code's by a mean 0.004 eV (0.6% of their mean size), and by at most 0.03."], "outcome": "The top is a saddle that was converged on DFT's forces, with a negative curvature along its mode. DFT relaxations from its two sides gave the structures before and after it. Those could stop at 0.05 eV/Å, so either may be a shelf and no true minimum.", "top_above_the_reactants_eV": {"rev-vdW-DF2": 1.1, "r²SCAN+rVV10": 1.03, "optB88-vdW": 0.93, "RPBE": 1.55, "range": "0.62 eV, 54% of their mean size (0.17 eV without RPBE)"}, "reaction_energy_eV": {"rev-vdW-DF2": 0.72, "r²SCAN+rVV10": 0.63, "optB88-vdW": 0.72, "RPBE": 1.42, "range": "0.79 eV, 91% of their mean size (0.09 eV without RPBE)", "signs": "agree"}, "rates": {"about": "By transition-state theory, at kT/h over the highest in free energy of the top and the two sides, with no tunnelling, diffusion or count of equivalent paths. Where two fragments meet, a constant is per site, and is to be multiplied by both coverages. The adsorbate's atoms vibrate harmonically on a rigid slab, with imaginary modes and those under 50 cm⁻¹ raised to that, which understates the entropy of what is loosely bound.", "°C": [200, 300, 400], "forward": {"rev-vdW-DF2_zero_point_change_to_the_top_eV": -0.05, "rev-vdW-DF2_prefactor_over_the_top_at_300_°C_per_s": "4.6e+12", "log10_rate_constant_per_s": {"rev-vdW-DF2": [1.4, 3.4, 4.8], "r²SCAN+rVV10": [2.3, 4.1, 5.4], "optB88-vdW": [3.3, 4.9, 6.1], "RPBE": [-3.3, -0.5, 1.5], "range": [6.6, 5.4, 4.6], "range_without_RPBE": [1.9, 1.5, 1.3]}}, "backward": {"rev-vdW-DF2_zero_point_change_to_the_top_eV": -0.03, "rev-vdW-DF2_prefactor_over_the_top_at_300_°C_per_s": "6.1e+13", "log10_rate_constant_per_s": {"rev-vdW-DF2": [9.9, 10.6, 11.2], "r²SCAN+rVV10": [9.8, 10.6, 11.1], "optB88-vdW": [11.8, 12.2, 12.5], "RPBE": [12.6, 12.9, 13.1], "range": [2.8, 2.3, 2.0], "range_without_RPBE": [2.0, 1.6, 1.4]}}}, "in_rev-vdW-DF2": {"apart": {"Ru(acac)*": "Ru to 2 Ru and 2 Si", "Ru*": "Ru to 2 Ru and 2 Si", "acac*": "O to 1 Ru; C to 1 Ru (×2); O to 1 Si"}, "along_the_path": {"before": {"eV_against_the_top_on_the_structures_mesh": -0.76, "parting_Ru1–O15_Å": 2.0, "bonded": "Ru to 2 Ru and 2 Si; O to 1 Si"}, "top": {"eV_against_the_top_on_the_structures_mesh": 0.0, "parting_Ru1–O15_Å": 2.51, "bonded": "Ru to 2 Ru and 2 Si; O to 1 Si"}, "after": {"eV_against_the_top_on_the_structures_mesh": -0.1, "parting_Ru1–O15_Å": 3.56, "bonded": "Ru to 2 Ru and 2 Si; O to 1 Si; O to 1 Ru"}}, "at_the_top": {"bonds_to_the_slab_Å": {"Ru1–Si(s)": [2.24, 2.33], "Ru1–Ru(s)": [2.46, 2.9], "O7–Si(s)": [1.76]}, "own_bonds_Å": {"C2–C6": 1.49, "C6–O7": 1.32, "C6–C8": 1.38, "C8–C10": 1.42, "C10–C11": 1.5, "C10–O15": 1.28}, "bader_charge_e": -1.33, "bader_charges_e": {"Ru1": -0.47, "C2": 0.01, "C6": 0.66, "O7": -1.34, "C8": -0.04, "C10": 0.81, "C11": -0.0, "O15": -1.16}, "work_function_eV": {"clean": 5.14, "with_it": 3.88}, "d_band_centre_of_the_bonded_atoms_when_clean_eV": -1.33, "moment_of_the_cell_μB": 1.11, "largest_move_of_a_slab_atom_Å": 0.56, "wavenumbers_cm-1": "54i 47 57 69 87 102 109 130 140 151 186 194 202 309 353 423 474 533 600 637 799 917 922 992 1001 1004 1009 1162 1230 1330 1335 1342 1403 1404 1418 1425 1465 1548 2879 2917 2981 2993 3044 3046 3099", "structure_Å": "Ru1 0.00 0.00 1.48; C2 5.69 -1.15 3.69; H3 6.17 -0.58 4.50; H4 5.47 -2.17 4.03; H5 6.41 -1.25 2.85; C6 4.45 -0.50 3.18; O7 3.77 -1.21 2.30; C8 4.04 0.75 3.61; H9 4.62 1.22 4.40; C10 2.86 1.43 3.18; C11 2.42 2.67 3.89; H12 1.33 2.64 4.05; H13 2.62 3.53 3.23; H14 2.94 2.82 4.85; O15 2.17 1.06 2.17; Si(s) 0.43 1.45 -0.17; Si(s) -1.44 -1.33 0.23; Ru(s) -2.09 1.22 -0.13; Ru(s) 1.39 -1.26 -0.12; Si(s) 3.80 -1.27 0.54"}}, "run_times": ["a search for a fragment's poses with the learned potential PET-MAD (79 atoms): 1,062 s on 16 vCPUs (Intel Xeon).", "a search for a step's saddles with the learned potential PET-MAD (79 atoms): 2,761 s on 16 vCPUs (AMD EPYC).", "rev-vdW-DF2 search for a saddle and its ends in our DFT code, with the learned potential PET-MAD choosing the steps, 2 runs (79 atoms): 501 to 1,374 s each on 16 vCPUs (AMD EPYC).", "rev-vdW-DF2 relaxation of a slab in our DFT code (64 atoms): 22 s on 16 vCPUs (AMD EPYC).", "rev-vdW-DF2 single point on a slab in our DFT code, with a search for lower electronic states, 3 runs (64 to 79 atoms): 13 to 211 s each on 16 vCPUs (AMD EPYC).", "r²SCAN+rVV10 single point on a slab in our DFT code, with a search for lower electronic states, 2 runs (64 to 79 atoms): 79 to 241 s each on 16 vCPUs (AMD EPYC).", "optB88-vdW single point on a slab in our DFT code, with a search for lower electronic states, 2 runs (64 to 79 atoms): 22 to 506 s each on 16 vCPUs (AMD EPYC, Intel Xeon).", "RPBE single point on a slab in our DFT code, with a search for lower electronic states, 2 runs (64 to 79 atoms): 19 to 129 s each on 16 vCPUs (AMD EPYC).", "searches for saddles and their ends with a learned potential, and not DFT (79 atoms): 32 s on one shared H100.", "rev-vdW-DF2 force constants of an adsorbate by finite differences in our DFT code, 3 runs (79 atoms): 488 to 587 s each on 16 vCPUs (AMD EPYC)."]}